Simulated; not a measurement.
{"film": "amorphous In–Zn oxide (In:Zn = 1:5)", "defect": "one added H", "series": "Added H atoms in amorphous In–Zn oxide (In:Zn = 1:5), from site to site", "method": "Plane-wave PAW DFT in our DFT code, at the one k-point (¼, ¼, ¼) and at the film's own fixed lattice. r²SCAN found the structures, with the middle of a smooth cutoff at 330 eV in the searches and then at 540 eV. HSE06, DD-PBE0 and HISS are single points at those structures, at 510 eV. DD-PBE0 has 1/ε∞ = 0.253 of exact exchange, by the film's calculated ε∞, and HISS is a double range-separated hybrid. An even number of electrons was relaxed without spin, and then tested for a lower magnetic state in r²SCAN, but in the hybrids only at saddles with a narrow gap. \"HSE06, relaxed\" is no single point, but has each structure converged again in HSE06. At each charge DFT relaxed starting structures about the site, and for a full shell that stayed there a learned potential proposed more. The lowest form at the site was taken, which needn't be the lowest in the cell. Where hops were searched, it then settled, step by step, into any lower minimum that it reaches with its electrons kept, either over less than 0.2 eV or, if that minimum is no hop away, by a way no higher than its lowest hop. Values are for the settled form unless they say otherwise. H was searched throughout one sphere, of radius 3.5 Å about an O, so its forms lie at different places. At +1 it's a hydroxyl. At −1 it was searched as H⁻ on metal, and separately as a hydroxyl beside two electrons that metals trap within 4.2 Å of the H, and a level takes the lower of those in each method unless it says otherwise. That second search mostly began by drawing two metals together as the O between them made way. It had no learned potential, hops or settling, so how fast its form arises is unknown, and charge 0 wasn't started from it. A hop moves an O or H by over 1.5 Å to another site, or changes what an H is bonded to. It keeps any trapped electrons at every minimum and saddle on its way, and in r²SCAN has a barrier back of at least 0.15 eV. Its barrier is r²SCAN's highest saddle over the start, with no zero-point energy or correction for images. Where it has several, those within 0.1 eV of that one were tested too, and some lower ones, as where its prefactor is large. Its rate adds the waiting time over any of them that lengthens the wait by a quarter or more in some method. An untested one may still be the slowest. A rate is along that one way, and counts no time in any minimum but the start. A hop's end may fall further. A single hop may be undone, so these aren't the activation energies of diffusion. Climbing-image nudged elastic bands (NEBs) ran towards the likeliest neighbouring minima. A saddle was sought at each hump, and any that converged was relaxed down both sides, until saddles, or NEBs with no hump, joined the two ends, or a few rounds had run. The lowest hops found are given, with each sort of end in turn. Rates are from harmonic transition-state theory with quantum modes and no thermal expansion, times Skodje and Truhlar's tunnelling factor for a parabolic barrier. A prefactor is one saddle's rate divided by exp(−barrier/kT), so it includes the zero-point energy, which the barrier leaves out. Every method's rate has r²SCAN's prefactor, in which any other mode within 15 cm⁻¹ of zero counts as 15. The modes are the whole cell's, at the lower cutoff. Structures and charges are r²SCAN's. In, Ga and Zn count as bonded to O within 2.65, 2.35 and 2.5 Å, and to H within 2.45, 2.2 and 2.25. A bond to O is broken or made if it passes that by 0.15 Å on both sides. Coordinates are in Å from the O, the vacant site, the H or the middle of two H.", "film's_making": "The film is modelled by 6 cubic, periodic and stoichiometric cells of 150 atoms, with no surface and no hydrogen of their own. A learned potential cooled each from a melt, at 30 K/ps from 1,900 to 700 K, at no pressure. Most compositions were cooled more slowly, but those like this one then tend to crystallise. 2 more of this film's cells were dropped for beginning to crystallise. r²SCAN relaxed the cells to zero pressure, though a cube keeps a shear stress of about 1 GPa, and aged them: it put a vacancy (neutral, and +2) or a proton at each O, or a hydride beside each metal atom, relaxed, undid that and relaxed again, and kept any form that was over 0.04 eV lower with no O–O or metal–metal bond. A wider search can still find lower ones. A sputtered or ALD film isn't made so, and its structure may differ.", "known_errors": "At 34 sites r²SCAN's search was repeated with twice the effort and another seed. Of their 50 lowest barriers, 37 stayed within 0.05 eV. The rest moved by a median of 24%, and three several-fold, mostly as the defect began in another form. At the full cutoff and with opposite finite differences, 12 hops' r²SCAN prefactors moved by 0.08 of a decade (root mean square; 20%), but the harmonic approximation itself wasn't tested. Converged again in cells eight times as large, in r²SCAN at the lower cutoff, 61 barriers moved by 0.10 eV (root mean square; 12% of their mean), and most where the defect rearranges the film widely. Nine more had saddles whose filled level lay over r²SCAN's conduction edge or within 0.3 eV of it, and at least four of those ionised. Even with their electrons kept at the defect, the nine fell by 25% on average (17% in HSE06 at those structures), and two by over 75%. At the same structures, 31 r²SCAN barriers differed in VASP by 0.05 eV (root mean square; 6%). Against the RPA at the same structures, 36 barriers of defects with H were on average 12% lower in r²SCAN, and 7 to 8% in HSE06 and DD-PBE0, while HISS's scattered by 12%. For 24 of bare vacancies, the root mean square difference was 5% in HSE06 and DD-PBE0, 10% in r²SCAN and 14% in HISS. ", "lab_check": "We found no measurement of single hops in a film, or of H⁻'s, so only H⁺'s long-range diffusion was tested. For H⁺ in crystalline In₂O₃, HSE06's diffusivity at 450 °C was 6 times the measured one, within our bar of 30 times, but its activation energy was 44% (0.21 eV) too high, which misses our bar of 25%. In amorphous InGaZnO₄, HSE06's diffusivity (a geometric mean of eight cells) was off from four measured ones by a factor of 12 (from the logarithms' root mean square), within the bar of 30, being about 12 times too low at 100 °C and 19 times too high at 400. Its activation energy was 54% (0.44 eV) over the slope through those four, which misses the bar of 25%, and the other methods' were 46 to 68% over. The search was widened after the first comparison, in which HSE06 had a factor of 14 and 61%. The four are from one study, by way of a later paper's figure, of films rich in H whose ratio we took to be 1:1:1, and don't lie on one line: deuterium's slope up to 200 °C is 0.89 eV, and H's from 300 °C is 1.29. In crystalline ZnO, where we set no bar as measured slopes disagree, HSE06's diffusivity at 300 °C was about 85 times two measured ones, which traps may lower. Models of films' anneals and transistors' drift that were built on like calculations have missed their tests against measurements.", "cell": {"atoms": "In12 Zn60 O78", "side_Å": 12.24, "film's_density_g/cm³": 5.92}, "site": "cell 2, site 101, an O that was chosen at random, apart from its cell's others", "charges": [{"charge": "+1", "start": {"hydrogen_is": "a hydroxyl", "hydrogen": [{"nearest_O_Å": 0.972, "next_O_Å": 2.25, "between_those_O_Å": 3.2, "nearest_O's_metals": "Zn at 2.02 Å (4 O), Zn at 2.04 Å (4 O), Zn at 2.20 Å (5 O)", "Bader_charge_e": 0.57}]}, "search": "15 relaxations at neighbouring places, 26 NEBs and 27 saddles", "hops": [{"hop": "the proton moves to another O", "saddles_on_the_way": 2, "H_moves_Å": [3.38], "film's_change": {"furthest_move": "Zn by 0.53 Å", "move_over_0.5_Å": "2 Zn", "bonds_broken": "1 Zn–O"}, "saddle": {"its_unstable_mode_moves_most": "H", "hydrogen": [{"nearest_O_Å": 1.167, "next_O_Å": 1.25, "between_those_O_Å": 2.39, "nearest_O's_metals": "Zn at 1.94 Å (4 O), Zn at 2.05 Å (5 O), Zn at 2.07 Å (4 O), Zn at 2.42 Å (5 O)", "Bader_charge_e": 0.59}], "atoms_within_3.5_Å_of_the_moving_H_xyz": "H 0.00 0.00 0.00; O -0.38 0.31 1.06; O 0.56 -0.63 -0.92; Zn -1.06 -1.54 0.53; Zn 1.96 -0.23 0.80; Zn 1.23 1.06 -1.66; O 1.85 1.65 0.22; Zn -0.98 2.14 0.82; Zn -0.53 -1.66 -2.19; O -2.88 -1.15 0.05; Zn -1.66 0.10 2.67; O -0.32 -2.40 2.07; O -1.20 -3.10 -0.90; O 2.07 -0.18 2.78", "imaginary_wavenumber_cm⁻¹": 648}, "end": {"hydrogen_is": "a hydroxyl", "hydrogen": [{"nearest_O_Å": 0.995, "next_O_Å": 1.59, "between_those_O_Å": 2.58, "nearest_O's_metals": "Zn at 1.95 Å (4 O), Zn at 2.00 Å (5 O), Zn at 2.07 Å (4 O)", "Bader_charge_e": 0.61}]}, "end_over_the_start_eV": {"r²SCAN": 0.3, "HSE06": 0.27, "DD-PBE0": 0.28, "HISS": 0.29, "HSE06, relaxed": 0.28}, "barrier_eV": {"r²SCAN": 0.68, "HSE06": 0.65, "DD-PBE0": 0.66, "HISS": 0.71, "HSE06, relaxed": 0.66}, "barrier's_range_across_methods": {"eV": 0.05, "percent_of_their_mean": 8}, "zero-point_change_eV": -0.12, "rates": {"100 °C": {"prefactor_THz": 170.0, "log10_of_the_rate_per_second": {"r²SCAN": 5.0, "HSE06": 5.4, "DD-PBE0": 5.3, "HISS": 4.7, "HSE06, relaxed": 5.3}, "range_in_decades": 0.7, "H's_rate_over_D's": 3.3}, "250 °C": {"prefactor_THz": 61.0, "log10_of_the_rate_per_second": {"r²SCAN": 7.2, "HSE06": 7.5, "DD-PBE0": 7.4, "HISS": 7.0, "HSE06, relaxed": 7.4}, "range_in_decades": 0.5, "H's_rate_over_D's": 2.5}, "400 °C": {"prefactor_THz": 35.0, "log10_of_the_rate_per_second": {"r²SCAN": 8.4, "HSE06": 8.7, "DD-PBE0": 8.6, "HISS": 8.3, "HSE06, relaxed": 8.6}, "range_in_decades": 0.4, "H's_rate_over_D's": 2.1}}}, {"hop": "the proton moves to another O", "saddles_on_the_way": 1, "H_moves_Å": [2.7], "film's_change": {"furthest_move": "O by 1.05 Å", "move_over_0.5_Å": "1 O", "bonds_broken": "1 Zn–O"}, "saddle": {"its_unstable_mode_moves_most": "H", "hydrogen": [{"nearest_O_Å": 1.228, "next_O_Å": 1.3, "between_those_O_Å": 2.46, "nearest_O's_metals": "Zn at 2.08 Å (4 O), In at 2.14 Å (4 O), In at 2.19 Å (6 O)", "Bader_charge_e": 0.59}], "atoms_within_3.5_Å_of_the_moving_H_xyz": "H 0.00 0.00 0.00; O -0.36 -0.47 1.08; O -0.11 0.79 -1.02; Zn -1.71 0.91 0.30; Zn 1.25 1.68 0.79; O 2.66 0.43 0.12; Zn -1.23 -0.06 -2.42; O -1.90 -1.53 -1.28; Zn 2.31 -1.53 -0.09; O -0.86 2.26 1.35; In -1.14 -2.47 0.67; O 0.90 -2.83 0.21; In 0.34 -0.15 3.07; Zn 0.50 2.58 -1.75", "imaginary_wavenumber_cm⁻¹": 1333}, "end": {"hydrogen_is": "a hydroxyl", "hydrogen": [{"nearest_O_Å": 0.978, "next_O_Å": 1.99, "between_those_O_Å": 2.72, "nearest_O's_metals": "Zn at 2.14 Å (4 O), In at 2.15 Å (4 O), In at 2.24 Å (6 O)", "Bader_charge_e": 0.57}]}, "end_over_the_start_eV": {"r²SCAN": 0.52, "HSE06": 0.51, "DD-PBE0": 0.51, "HISS": 0.53, "HSE06, relaxed": 0.51}, "barrier_eV": {"r²SCAN": 1.25, "HSE06": 1.31, "DD-PBE0": 1.32, "HISS": 1.46, "HSE06, relaxed": 1.32}, "barrier's_range_across_methods": {"eV": 0.2, "percent_of_their_mean": 15}, "zero-point_change_eV": -0.13, "rates": {"100 °C": {"prefactor_THz": 2000.0, "log10_of_the_rate_per_second": {"r²SCAN": -1.6, "HSE06": -2.4, "DD-PBE0": -2.6, "HISS": -4.4, "HSE06, relaxed": -2.5}, "range_in_decades": 2.7, "H's_rate_over_D's": 8.9}, "250 °C": {"prefactor_THz": 300.0, "log10_of_the_rate_per_second": {"r²SCAN": 2.4, "HSE06": 1.8, "DD-PBE0": 1.7, "HISS": 0.5, "HSE06, relaxed": 1.8}, "range_in_decades": 1.9, "H's_rate_over_D's": 3.8}, "400 °C": {"prefactor_THz": 130.0, "log10_of_the_rate_per_second": {"r²SCAN": 4.7, "HSE06": 4.3, "DD-PBE0": 4.2, "HISS": 3.2, "HSE06, relaxed": 4.2}, "range_in_decades": 1.5, "H's_rate_over_D's": 2.7}}}, {"hop": "the proton moves to another O", "saddles_on_the_way": 1, "H_moves_Å": [2.0], "film's_change": {"furthest_move": "O by 0.71 Å", "move_over_0.5_Å": "1 O", "bonds_broken": "1 Zn–O", "bonds_made": "1 Zn–O"}, "saddle": {"its_unstable_mode_moves_most": "H", "hydrogen": [{"nearest_O_Å": 1.24, "next_O_Å": 1.3, "between_those_O_Å": 2.53, "nearest_O's_metals": "Zn at 2.02 Å (4 O), Zn at 2.07 Å (5 O), Zn at 2.23 Å (5 O), Zn at 2.34 Å (4 O)", "Bader_charge_e": 0.6}], "atoms_within_3.5_Å_of_the_moving_H_xyz": "H 0.00 0.00 0.00; O -0.25 1.18 -0.29; O 0.22 -1.19 0.47; Zn 2.09 -0.75 0.69; Zn -1.88 1.20 0.99; Zn -1.61 0.69 -1.71; O -2.36 -0.67 -0.48; Zn 0.81 2.21 1.38; O 2.30 -0.53 -1.40; In -1.54 -1.68 1.62; O 2.45 1.19 0.83; O -1.44 0.14 2.66; Zn 0.20 -3.12 -0.40; Zn 2.70 1.41 -1.32; In 1.02 -1.03 -3.00; O -0.73 0.17 -3.34", "imaginary_wavenumber_cm⁻¹": 1283}, "end": {"hydrogen_is": "a hydroxyl", "hydrogen": [{"nearest_O_Å": 0.975, "next_O_Å": 2.16, "between_those_O_Å": 2.84, "nearest_O's_metals": "Zn at 1.99 Å (4 O), Zn at 2.06 Å (5 O), In at 2.22 Å (6 O)", "Bader_charge_e": 0.59}]}, "end_over_the_start_eV": {"r²SCAN": 0.46, "HSE06": 0.51, "DD-PBE0": 0.51, "HISS": 0.63, "HSE06, relaxed": 0.51}, "barrier_eV": {"r²SCAN": 1.27, "HSE06": 1.37, "DD-PBE0": 1.39, "HISS": 1.64, "HSE06, relaxed": 1.38}, "barrier's_range_across_methods": {"eV": 0.37, "percent_of_their_mean": 26}, "zero-point_change_eV": -0.18, "rates": {"100 °C": {"prefactor_THz": 7400.0, "log10_of_the_rate_per_second": {"r²SCAN": -1.3, "HSE06": -2.7, "DD-PBE0": -2.9, "HISS": -6.3, "HSE06, relaxed": -2.8}, "range_in_decades": 5.0, "H's_rate_over_D's": 8.1}, "250 °C": {"prefactor_THz": 930.0, "log10_of_the_rate_per_second": {"r²SCAN": 2.7, "HSE06": 1.7, "DD-PBE0": 1.6, "HISS": -0.8, "HSE06, relaxed": 1.7}, "range_in_decades": 3.5, "H's_rate_over_D's": 3.7}, "400 °C": {"prefactor_THz": 370.0, "log10_of_the_rate_per_second": {"r²SCAN": 5.0, "HSE06": 4.3, "DD-PBE0": 4.2, "HISS": 2.3, "HSE06, relaxed": 4.2}, "range_in_decades": 2.8, "H's_rate_over_D's": 2.7}}}]}, {"charge": "−1", "start": {"hydrogen_is": "H on metal", "hydrogen": [{"nearest_O_Å": 2.556, "its_metals": "Zn at 1.66 Å (3 O), Zn at 1.68 Å (3 O)", "Bader_charge_e": -0.42}]}, "search": "120 relaxations at neighbouring places, 48 NEBs and 54 saddles", "ionising": "It can give electrons to the conduction band, as it becomes a hydroxyl. In r²SCAN the lowest such way found has its top 0.81 eV over the start. That is only an upper bound, and has no rate, since the band lies well over its true edge at this k-point. That way is lower than any hop that was found at this charge, so in r²SCAN it would probably ionise first.", "hops": [{"hop": "H moves among the metals", "saddles_on_the_way": 6, "H_moves_Å": [5.65], "film's_change": {"furthest_move": "O by 1.53 Å", "move_over_0.5_Å": "9 O, 6 Zn and 1 In", "bonds_broken": "2 In–O and 8 Zn–O", "bonds_made": "3 In–O and 9 Zn–O"}, "saddle": {"its_unstable_mode_moves_most": "H", "hydrogen": [{"nearest_O_Å": 2.246, "its_metals": "Zn at 1.62 Å (4 O), Zn at 1.63 Å (3 O)", "Bader_charge_e": -0.4}], "atoms_within_3.5_Å_of_the_moving_H_xyz": "H 0.00 0.00 0.00; Zn -1.30 0.92 -0.32; Zn 0.78 -1.28 -0.64; O 2.20 -0.20 0.41; O -0.07 1.86 1.35; Zn 1.15 0.37 1.96; O -1.51 -0.58 -1.79; O -0.58 -2.51 0.14; Zn -0.25 0.56 -2.77; O -0.54 2.38 -1.61; Zn 2.74 0.76 -1.23; O -2.42 -0.28 1.95; Zn -2.40 -1.90 0.87; Zn -1.74 1.55 2.26; O 1.63 0.30 -2.81; O 0.45 -1.15 3.15; O -2.89 1.89 0.15", "imaginary_wavenumber_cm⁻¹": 248}, "end": {"hydrogen_is": "H on metal", "hydrogen": [{"nearest_O_Å": 2.45, "its_metals": "Zn at 1.66 Å (3 O), Zn at 1.92 Å (4 O)", "Bader_charge_e": -0.46}]}, "end_over_the_start_eV": {"r²SCAN": 0.68, "HSE06": 0.62, "DD-PBE0": 0.63, "HISS": 0.64, "HSE06, relaxed": 0.61}, "barrier_eV": {"r²SCAN": 0.85, "HSE06": 0.87, "DD-PBE0": 0.87, "HISS": 0.96, "HSE06, relaxed": 0.86}, "barrier's_range_across_methods": {"eV": 0.12, "percent_of_their_mean": 13}, "zero-point_change_eV": -0.05, "other_saddles_that_slow_it": [{"over_r²SCAN's_highest_eV": {"r²SCAN": -0.01, "HSE06": -0.05, "DD-PBE0": -0.05, "HISS": -0.01}, "imaginary_wavenumber_cm⁻¹": 71, "zero-point_change_eV": -0.06, "prefactor_THz": {"100 °C": 190.0, "250 °C": 150.0, "400 °C": 140.0}}, {"over_r²SCAN's_highest_eV": {"r²SCAN": -0.01, "HSE06": -0.13, "DD-PBE0": -0.13, "HISS": -0.21}, "imaginary_wavenumber_cm⁻¹": 35, "zero-point_change_eV": -0.01, "prefactor_THz": {"100 °C": 37.0, "250 °C": 35.0, "400 °C": 34.0}}], "rates": {"100 °C": {"prefactor_THz": 150.0, "log10_of_the_rate_per_second": {"HSE06": 2.4, "DD-PBE0": 2.3, "HISS": 1.0, "HSE06, relaxed": 2.4}, "range_in_decades": 1.4, "H's_rate_over_D's": 1.2}, "250 °C": {"prefactor_THz": 140.0, "log10_of_the_rate_per_second": {"HSE06": 5.6, "DD-PBE0": 5.5, "HISS": 4.6, "HSE06, relaxed": 5.6}, "range_in_decades": 1.0, "H's_rate_over_D's": 1.1}, "400 °C": {"prefactor_THz": 140.0, "log10_of_the_rate_per_second": {"HSE06": 7.4, "DD-PBE0": 7.3, "HISS": 6.6, "HSE06, relaxed": 7.4}, "range_in_decades": 0.8, "H's_rate_over_D's": 1.1}}, "notes": ["At the saddle, in r²SCAN, the highest filled level lies over the conduction edge or within 0.3 eV of it, so in a larger cell the band may take its electrons.", "Its rates, and H's over D's (in r²SCAN), count the other saddles given too, while the barrier and the prefactor beside them are those of r²SCAN's highest alone. A height over it is from single points at both saddles, as the search left them, with spin tested only at a narrow gap. Relaxed HSE06 takes HSE06's."]}, {"hop": "H moves among the metals", "saddles_on_the_way": 4, "H_moves_Å": [3.74], "film's_change": {"furthest_move": "O by 1.05 Å", "move_over_0.5_Å": "3 O, 1 Zn and 1 In", "bonds_broken": "1 In–O and 4 Zn–O", "bonds_made": "1 In–O and 3 Zn–O"}, "saddle": {"its_unstable_mode_moves_most": "H", "hydrogen": [{"nearest_O_Å": 2.4, "its_metals": "Zn at 1.69 Å (3 O), Zn at 1.97 Å (4 O), Zn at 1.98 Å (4 O), Zn at 2.22 Å (4 O)", "Bader_charge_e": -0.44}], "atoms_within_3.5_Å_of_the_moving_H_xyz": "H 0.00 0.00 0.00; Zn -0.58 -0.41 -1.53; Zn -1.80 0.26 0.76; Zn 1.96 -0.20 -0.10; Zn 0.01 -2.16 0.52; O 1.35 -1.20 1.58; O -1.35 1.98 -0.20; O 1.22 -1.11 -1.77; O -1.96 -1.41 -0.36; Zn 0.52 2.32 -0.97; O -0.73 0.83 2.40; O 2.15 1.71 -0.19; In -0.46 2.80 1.62; Zn 0.53 -0.55 3.21; O -1.45 -0.05 -3.16", "imaginary_wavenumber_cm⁻¹": 110}, "end": {"hydrogen_is": "H on metal", "hydrogen": [{"nearest_O_Å": 2.384, "its_metals": "Zn at 1.66 Å (3 O), Zn at 1.67 Å (3 O)", "Bader_charge_e": -0.43}]}, "end_over_the_start_eV": {"r²SCAN": 0.59, "HSE06": 0.52, "DD-PBE0": 0.52, "HISS": 0.5, "HSE06, relaxed": 0.51}, "barrier_eV": {"r²SCAN": 0.87, "HSE06": 0.82, "DD-PBE0": 0.82, "HISS": 0.89, "HSE06, relaxed": 0.82}, "barrier's_range_across_methods": {"eV": 0.07, "percent_of_their_mean": 8}, "zero-point_change_eV": -0.03, "rates": {"100 °C": {"prefactor_THz": 61.0, "log10_of_the_rate_per_second": {"r²SCAN": 2.1, "HSE06": 2.8, "DD-PBE0": 2.6, "HISS": 1.8, "HSE06, relaxed": 2.8}, "range_in_decades": 0.9, "H's_rate_over_D's": 1.2}, "250 °C": {"prefactor_THz": 55.0, "log10_of_the_rate_per_second": {"r²SCAN": 5.4, "HSE06": 5.9, "DD-PBE0": 5.8, "HISS": 5.2, "HSE06, relaxed": 5.9}, "range_in_decades": 0.7, "H's_rate_over_D's": 1.1}, "400 °C": {"prefactor_THz": 52.0, "log10_of_the_rate_per_second": {"r²SCAN": 7.2, "HSE06": 7.6, "DD-PBE0": 7.5, "HISS": 7.1, "HSE06, relaxed": 7.6}, "range_in_decades": 0.5, "H's_rate_over_D's": 1.1}}}]}], "note_on_the_runs": "A run of rough relaxations has up to four, with the time of all and the steps of the longest.", "run_times": ["rough r²SCAN relaxations of a search, in our DFT code, 38 runs (151 atoms): 113 to 1,808 s each on 4 vCPUs (AMD EPYC, Intel Xeon).", "rough r²SCAN bands, with their saddles and descents, in our DFT code, 64 runs (151 atoms): 71 to 4,361 s each on 8 vCPUs (AMD EPYC, Intel Xeon).", "rough r²SCAN bands, with their saddles and descents, in our DFT code, 10 runs (151 atoms): 216 to 2,541 s each on 4 vCPUs (AMD EPYC, Intel Xeon).", "r²SCAN saddle search and single point, in our DFT code, 6 runs (151 atoms): 244 to 572 s each on 8 vCPUs (AMD EPYC, Intel Xeon).", "single points in HSE06, DD-PBE0, HISS, with the search for lower states, in our DFT code, 10 runs (151 atoms): 35 to 51 s each on one H100.", "HSE06 saddle search and single point, in our DFT code, 5 runs (151 atoms): 22 to 32 s each on one H100.", "r²SCAN relaxation and single point, in our DFT code, 5 runs (151 atoms): 156 to 917 s each on 8 vCPUs (AMD EPYC, Intel Xeon).", "HSE06 relaxation and single point, in our DFT code, 5 runs (151 atoms): 21 to 25 s each on one H100.", "the whole cell's rough r²SCAN force constants, by finite differences, in our DFT code, 11 runs (151 atoms): 142 to 197 s each on one H100.", "single points in r²SCAN, HSE06, DD-PBE0, HISS, with the search for lower states, in our DFT code, 5 runs (151 atoms): 36 to 58 s each on one H100."]}